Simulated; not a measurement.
{"formula": "K3ClF6", "space_group": "P2_1/c", "property": "effective masses", "method": {"name": "r²SCAN without spin–orbit coupling or phonons, as the bare bands' conductivity masses, averaged over each edge's carriers at 300 K", "program": "The DFT code and BoltzTraP2 26.3.1"}, "notes": ["A carrier's mass is the harmonic mean over directions.", "The distance to the next band is the least at one k-point, among the states within 0.1 eV of the edge.", "A density-of-states mass gives the effective density of states at 300 K, and can lie under the conductivity mass where a band isn't parabolic.", "Values are capped at 50 mₑ. A heavier mass is only rough, and the interpolation's noise can make it far too light.", "Coordinates of k are in the reciprocal axes of the conventional cell.", "The remaining notes are on the crystal's structure and ground state.", "The gap of a halide in r²SCAN is typically 25 to 35% too narrow, by our tests."], "caution": "Some of these results are doubtful; see the notes after them.", "structure": {"cell": {"a": 4.155, "b": 6.807, "c": 13.551, "beta": 104.02}, "sites": [["K", "2a", 0, 0, 0], ["K", "4e", 0.2062, 0.1556, 0.7318], ["Cl", "2d", 0.5, 0, 0.5], ["F", "4e", 0.1469, 0.1223, 0.418], ["F", "4e", 0.2336, 0.5149, 0.6886], ["F", "4e", 0.3936, 0.7289, 0.9297]], "relaxed_in": "r²SCAN", "starting_structure": "a calculated one from the Alexandria database"}, "values": {"electron_mass_mₑ": "over 50", "electron_masses_by_direction_mₑ": {"along b": 24, "along a": "over 50", "normal to the ab plane": "over 50"}, "electron_density_of_states_mass_mₑ": 28, "effective_density_of_conduction_states_at_300_K_per_cm3": 3.8e+21, "conduction_bottom_at": "zone-boundary point k = (0, 0.5, 0.5)", "distance_to_the_next_conduction_band_eV": 0.0, "hole_mass_mₑ": 34, "hole_masses_by_direction_mₑ": {"at 2° from a": 14, "along b": "over 50", "at 2° from the normal to the ab plane": "over 50"}, "hole_density_of_states_mass_mₑ": 19, "effective_density_of_valence_states_at_300_K_per_cm3": 2.1e+21, "valence_top_at": "zone-boundary point k = (0.5, 0, 0)", "distance_to_the_next_valence_band_eV": 0.0}, "ground_state": {"method": "r²SCAN", "program": "dft", "energy_above_hull_meV_per_atom": 39, "magnetic_order": "none"}, "notes_on_the_results": {"notes": ["Electrons, whose edge lies at the zone-boundary point k = (0, 0.5, 0.5): 24.0 mₑ along b, 90 along a and 630 normal to the ab plane, with a harmonic mean of 55. Their density-of-states mass, with all bands and valleys, is 28.5 mₑ. Two bands meet at the edge, to within 5 meV.", "Holes, whose edge lies at the zone-boundary point k = (0.5, 0, 0): 13.6 mₑ at 2° from a, 110 along b and 180 at 2° from the normal to the ab plane, with a harmonic mean of 33.7. Their density-of-states mass, with all bands and valleys, is 19.1 mₑ. At the edge's own wavevector, the next band lies 0.02 eV lower. Among the states within 0.1 eV of the edge, that vertical distance falls to zero."], "on_the_method": {"known_error": "We have no test on bands as narrow as its electrons' and holes', whose masses depend strongly on the functional, and whose real carriers often hop as small polarons."}}, "run_times": {"this_property": ["r²SCAN single point with band energies, 4 runs (20 atoms, 24 k-points): from 9 s (bands at 44 k-points) to 40 s (bands at 320 k-points) on 16 vCPUs (Intel Xeon), summing to 1.8 min.", "r²SCAN single point with band energies (20 atoms, 24 k-points, bands at 1 k-point): 22 s on 4 vCPUs (Intel Xeon).", "BoltzTraP2, band interpolation and Boltzmann transport (20 atoms, 16 bands, 138 irreducible k-points): 5 s on 4 vCPUs (Intel Xeon).", "Together these used 31 vCPU-minutes."]}}